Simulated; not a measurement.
{"formula": "Ni(BF4)F", "space_group": "C2/c", "property": "surface energy and band edges", "of": {"face": "(0 1 0)", "termination": "2 F, with B at 0.80 Å beneath it as cut"}, "method": {"name": "r²SCAN+U (U = 2.4 eV on Ni) on a slab, with HSE06 for the band edges that are marked so", "program": "dft", "known_error": "Magnets with a gap are untested, and on ten faces of other crystals ionisation energies were on average 0.8 eV too low in r²SCAN and 0.4 eV off in HSE06, and up to 1.7 and 1.1 too low. No slab in those tests had a U."}, "notes": ["The slab was started in the crystal's magnetic order, and no other was tried at the face.", "The band edges are the crystal's own, and leave out the face's states in the gap.", "The moments are sizes, for each element's outermost atoms, however deep those lie. Each is within a sphere whose radius is about 0.4 of its atom's shortest bond, so a change in that bond at the face changes the value by that alone.", "The cut breaks 8.7 Ni–F (2.08 Å) bonds per nm², for the two new faces together.", "With a U, the d or f electrons at a face may have several states, and no other was sought.", "The slab is bare and stoichiometric. A learned potential (PET-OMat) chose its cut and starting positions, from which r²SCAN+U relaxed it, with its middle held. A reconstruction may have been missed.", "The remaining notes are on the crystal's structure and ground state.", "In our tests on five chlorides and bromides, the gap in r²SCAN with a U was up to 1.5 eV too narrow. We have tested no fluoride, whose gap may be several eV too narrow.", "r²SCAN+U can choose the wrong magnetic order, or give one to a crystal that really has none."], "structure": {"cell": {"a": 7.348, "b": 7.046, "c": 7.194, "beta": 119.56}, "sites": [["Ni", "4a", 0, 0, 0], ["B", "4e", 0, 0.3945, 0.25], ["F", "4e", 0, 0.9109, 0.25], ["F", "8f", 0.0101, 0.2806, 0.4151], ["F", "8f", 0.177, 0.4895, 0.8315]], "relaxed_in": "r²SCAN+U (U = 2.4 eV on Ni)", "starting_structure": "a calculated one from the Alexandria database", "slab": {"atoms": 70, "thickness_A": 17.6, "surface_cell": {"a": 7.19, "b": 7.35, "gamma": 60.4}}}, "values": {"surface_energy_J_per_m2": 0.44, "ionisation_energy_eV": 8.99, "electron_affinity_eV": 4.44, "ionisation_energy_hse06_eV": 9.75, "electron_affinity_hse06_eV": 3.94, "gap_at_face_eV": 3.99, "empty_surface_states_below_conduction_bottom_eV": 0.55, "tensile_surface_stress_averaged_over_directions_N_per_m": 0.4, "outer_atoms_move_out_from_slab_middle_A": {"F": -0.08}, "moment_within_spheres_of_topmost_atoms_μB": {"Ni": 1.72}, "their_moment_within_spheres_in_the_crystal_μB": {"Ni": 1.74}}, "ground_state": {"method": "r²SCAN+U", "program": "dft", "energy_above_hull_meV_per_atom": 0, "magnetic_order": "antiferromagnetic"}, "run_times": {"this_property": ["The learned potential PET-OMat, first guess at the structure, which DFT may not use (14 atoms): 11 s on 4 vCPUs (Intel Xeon).", "The learned potential PET-OMat, screening and relaxations of candidate slabs, 3 runs (at most 96 atoms): from 75 s (1 face) to 5.8 min (12 faces) on 16 vCPUs, summing to 9.6 min.", "r²SCAN+U relaxation in a fixed cell (42 atoms, 12 k-points, spin-polarised, cell with vacuum, 6 steps): 5 s on one H100 GPU.", "r²SCAN+U relaxation in a fixed cell, 5 runs (spin-polarised, cell with vacuum): from 39 s (42 atoms, 9 k-points, 5 steps) to 1.9 min (84 atoms, 9 k-points, 6 steps) on 16 vCPUs (AMD EPYC), summing to 5.4 min.", "r²SCAN+U single point (42 atoms, 12 k-points, spin-polarised, cell with vacuum): 3 s on one H100 GPU.", "r²SCAN+U single point, 2 runs (14 atoms, spin-polarised): 17 s (63 k-points) and 22 s (72 k-points) on 4 vCPUs.", "r²SCAN+U single point, 9 runs (spin-polarised): from 10 s (14 atoms, 72 k-points) to 50 s (84 atoms, 9 k-points, cell with vacuum) on 16 vCPUs, summing to 4.1 min.", "r²SCAN+U single point with band energies, 3 runs (spin-polarised, cell with vacuum): from 73 s (70 atoms, 9 k-points, bands at 20 k-points) to 1.7 min (70 atoms, 12 k-points, bands at 29 k-points) on 16 vCPUs (AMD EPYC), summing to 4.4 min.", "r²SCAN+U single point with band energies, 2 runs (14 atoms, bands at 1 k-point, spin-polarised): 17 s (32 k-points) and 18 s (45 k-points) on 4 vCPUs (AMD EPYC).", "HSE06 single point with band energies (14 atoms, 32 k-points, bands at 1 k-point, spin-polarised): 22 s on 16 vCPUs (AMD EPYC).", "HSE06 single point, 3 runs (spin-polarised, cell with vacuum): from 83 s (42 atoms, 4 k-points) to 1.8 min (42 atoms, 6 k-points) on 16 vCPUs (AMD EPYC), summing to 5.0 min.", "Together these used 7.8 vCPU-hours and 9 s of an H100.", "These runs were for 3 cuts of its faces together."]}}